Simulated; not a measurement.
{"material": "amorphous SiO₂/largely crystalline HfO₂ with an oxide layer of 75% Be and 25% Li", "family": "dipole layers between amorphous silica and largely crystalline hafnia", "design": {"dopant": "Li", "codopant": "Be", "share": 75}, "added_cations_1e14_per_cm2": {"Be": 5.44, "Li": 1.81}, "method": "Learned potentials made this structure. NEP89 quenched the two films, and PET-MAD relaxed them, and then, with every mass set to 25 u, melted the middle of the stack at 5000 K, held it at 3200 K for 4.5 ps, cooled it to 1400 K in 9 ps and then to 100 K, and relaxed it. r²SCAN at 500 eV (PAW, Γ point, dipole correction) then relaxed it for up to 12 steps, towards 0.12 eV/Å. Atoms tagged 0 stayed where the potentials put them, and those tagged 2 moved as one body. The undoped stacks' and crystalline oxides' values were calculated beforehand in the DFT code, with the same PAW files. A threshold shift is the vacuum step of a blank, which is the same stack with a layer of HfO₂, less this stack's.", "check_against_measurements": "This method missed its check: for six elements, differences between mean shifts were 0.32 V off, where 0.25 was allowed and predicting no change gives 0.44. That supports a large change's direction, and not its size. The other quantities are unchecked. No measured shift was compared for Be. No measured shift was compared for Li.", "limits": "There is no silicon channel, gate metal or fixed charge, and the layer was put at the interface by hand. The potentials have no explicit long-range electrostatics. PET-MAD's energies favour large dipoles more than r²SCAN's do, so it probably exaggerates differences between layers. The slab's free faces can set its gap. The melt's height is fixed by an assumed volume for each oxide, which the added thickness mostly repeats.", "note": "This is one small glass. Its step scatters from glass to glass by 0.6 to 1.2 V, depending on the layer, so only the mean of many is a prediction. A state's shares are as the DFT code divides it among the atoms, and another division would give other shares.", "zero_of_the_shifts": "The blank only adds HfO₂ to HfO₂, which should shift nothing, yet its vacuum step lies 0.26 ± 0.05 V from that of the stack with no layer, for an unknown cause. So the zero of these shifts is unsure by about that much, and those from the blank were mostly more negative than the measured ones. This layer's mean shift is negative from the blank and positive from the stack with no layer, so the calculation doesn't show which way it moves a threshold.", "threshold_shift_of_all_cells_V": {"mean": -0.21, "standard_error": 0.079, "cells": 128, "mean_from_the_stack_with_no_layer": 0.055}, "r2SCAN": {"vacuum_step_hafnia_less_silica_eV": -1.785, "slab_gap_eV": 3.981, "highest_filled_state_shares": {"O": 0.94, "Si": 0.04, "Hf": 0.0, "Be": 0.02, "Li": 0.0}, "lowest_empty_state_shares": {"O": 0.44, "Si": 0.0, "Hf": 0.54, "Be": 0.01, "Li": 0.0}, "threshold_shift_V": 0.2, "largest_force_left_eV_per_angstrom": 0.062, "dopants": {"Be": {"effective_coordination_number": 3.2, "oxygen_bond_angstrom": 1.567, "share_of_its_oxygens_on_Si": 0.6, "share_of_its_oxygens_on_Hf": 0.4}, "Li": {"effective_coordination_number": 3.77, "oxygen_bond_angstrom": 2.03, "share_of_its_oxygens_on_Si": 0.88, "share_of_its_oxygens_on_Hf": 0.12}}, "Si_O_Si_bridges": 41, "oxygens_on_one_Si": 15, "O_O_bonds": 0}, "structure_from_the_learned_potentials": {"cell_angstrom": [10.5, 10.5, 28.0], "elements": "O O Si O O O O Si O O O Si O O O Si O Si Si O O O O O O O Si O Si Si O O O Si O O Si O Si O Si O O O O Si O O Si O Si O O O O Si O O Si O O Si Si O O Si Si O Si Si O O O Hf O Hf O Hf Hf Hf Hf Hf O O O O O Hf O O O O O O O Hf O Hf O Hf O Hf O O Hf O Hf O Hf O O O Hf O O O O Hf O O O O O Hf O Hf Hf O O O Hf O Hf O O O O Hf O Hf O O O O Be O O O O Li Be Be O Be Be Be Li O O", "tags": "011101100111100111110100110110010101000001100110000011000111101100001101111222121222221211121211222122211122121111222122121211211211111122222121111111111111111", "positions_angstrom": [[8.967, 6.445, 8.535], [1.719, 10.191, 16.61], [10.45, 3.971, 14.362], [5.062, 6.832, 10.072], [9.405, 0.626, 8.422], [8.443, 2.207, 12.797], [9.599, 4.687, 10.739], [9.169, 3.607, 6.666], [5.308, 5.463, 5.708], [6.359, 3.722, 13.271], [1.206, 5.776, 11.918], [7.396, 7.62, 12.139], [6.514, 8.888, 11.732], [7.286, 8.563, 8.299], [1.901, 3.538, 7.948], [3.569, 1.488, 13.51], [8.698, 0.218, 11.069], [2.024, 4.354, 9.299], [9.78, 10.379, 9.858], [2.955, 9.36, 10.011], [4.008, 9.13, 7.788], [3.551, 4.794, 9.473], [6.119, 5.39, 8.14], [0.86, 5.498, 9.209], [4.72, 10.241, 11.617], [3.531, 2.792, 14.512], [3.455, 10.267, 8.784], [9.596, 0.083, 13.712], [5.674, 9.866, 12.914], [6.698, 5.622, 6.588], [3.082, 10.198, 5.626], [0.707, 0.029, 10.527], [2.336, 0.606, 7.96], [8.479, 0.622, 12.614], [7.866, 4.524, 6.241], [3.63, 1.94, 11.922], [9.377, 0.523, 6.795], [7.292, 7.122, 6.233], [1.704, 3.716, 6.346], [3.676, 7.601, 5.493], [1.979, 0.696, 6.365], [2.142, 0.704, 13.824], [5.431, 4.489, 11.01], [3.804, 6.419, 7.672], [4.608, 0.813, 9.306], [2.242, 6.855, 12.443], [6.13, 1.976, 11.169], [8.884, 2.026, 6.342], [8.414, 7.812, 9.21], [9.402, 3.874, 8.252], [4.685, 5.792, 8.864], [0.396, 0.261, 6.217], [1.534, 3.514, 10.588], [5.596, 4.155, 16.899], [2.661, 4.949, 5.783], [9.754, 5.168, 9.156], [0.123, 4.007, 5.984], [0.826, 5.139, 14.957], [7.698, 3.168, 13.871], [3.778, 6.406, 12.234], [8.047, 7.246, 10.699], [7.172, 8.71, 6.665], [0.505, 4.348, 11.526], [0.39, 3.494, 12.88], [8.358, 9.813, 6.296], [4.127, 9.036, 6.172], [3.829, 6.07, 6.09], [2.122, 2.226, 5.789], [5.179, 5.954, 11.482], [4.765, 1.216, 10.926], [5.762, 9.239, 5.999], [9.641, 8.813, 9.417], [8.323, 7.854, 13.452], [7.511, 3.505, 16.941], [9.513, 10.334, 16.444], [3.835, 9.564, 20.973], [0.334, 5.682, 22.453], [2.082, 1.727, 22.076], [2.451, 0.583, 18.259], [7.33, 4.32, 20.983], [5.454, 5.524, 18.466], [2.083, 6.979, 22.081], [9.073, 5.73, 20.501], [7.335, 8.127, 22.507], [9.071, 0.479, 20.49], [0.333, 8.125, 22.503], [3.957, 9.749, 18.785], [0.333, 4.316, 20.978], [7.38, 9.796, 18.752], [1.907, 4.192, 17.077], [8.657, 2.242, 17.896], [5.586, 8.449, 20.692], [7.421, 2.451, 15.316], [2.082, 5.729, 20.497], [3.641, 5.713, 15.705], [0.439, 8.483, 17.036], [7.33, 2.875, 22.505], [7.332, 9.566, 20.973], [9.079, 3.203, 20.689], [8.828, 6.281, 18.282], [9.082, 8.449, 20.689], [0.332, 9.565, 20.974], [7.327, 0.433, 22.447], [0.147, 2.593, 15.372], [8.467, 9.076, 15.025], [0.218, 9.61, 18.79], [9.078, 1.729, 22.075], [5.581, 3.203, 20.691], [0.129, 3.276, 17.418], [5.584, 5.732, 20.499], [4.843, 0.558, 13.913], [1.657, 8.388, 12.149], [0.627, 0.515, 15.013], [6.713, 9.288, 16.077], [3.834, 0.43, 22.446], [2.084, 3.2, 20.686], [0.333, 2.873, 22.498], [9.097, 0.34, 18.381], [5.58, 0.48, 20.487], [3.833, 8.124, 22.503], [8.851, 4.289, 14.267], [2.083, 8.45, 20.689], [6.83, 7.094, 18.171], [5.584, 6.979, 22.086], [4.1, 6.997, 18.19], [3.697, 3.626, 16.246], [5.581, 1.726, 22.076], [0.224, 6.98, 18.491], [3.726, 4.551, 18.877], [0.325, 0.432, 22.446], [5.64, 8.786, 17.94], [0.611, 1.612, 18.278], [2.0, 5.767, 18.404], [9.071, 4.767, 16.943], [7.343, 4.638, 18.828], [0.336, 4.543, 18.934], [7.33, 5.683, 22.463], [9.082, 6.98, 22.085], [3.83, 2.872, 22.505], [3.833, 4.316, 20.98], [2.08, 0.477, 20.493], [4.433, 8.45, 16.312], [3.833, 5.682, 22.455], [1.955, 7.1, 16.711], [6.019, 3.355, 11.819], [7.221, 10.428, 13.442], [5.247, 8.599, 13.862], [0.364, 8.854, 14.879], [9.077, 7.715, 16.635], [4.68, 6.778, 14.056], [1.732, 9.478, 10.891], [2.042, 6.087, 15.27], [6.323, 6.438, 12.515], [5.366, 9.028, 15.286], [1.272, 8.373, 13.761], [3.609, 7.156, 16.613], [4.956, 8.756, 10.446], [3.457, 1.962, 17.384], [2.152, 7.125, 14.056]]}, "structure_after_r2SCAN": {"cell_angstrom": [10.5, 10.5, 28.0], "elements": "O O Si O O O O Si O O O Si O O O Si O Si Si O O O O O O O Si O Si Si O O O Si O O Si O Si O Si O O O O Si O O Si O Si O O O O Si O O Si O O Si Si O O Si Si O Si Si O O O Hf O Hf O Hf Hf Hf Hf Hf O O O O O Hf O O O O O O O Hf O Hf O Hf O Hf O O Hf O Hf O Hf O O O Hf O O O O Hf O O O O O Hf O Hf Hf O O O Hf O Hf O O O O Hf O Hf O O O O Be O O O O Li Be Be O Be Be Be Li O O", "tags": "011101100111100111110100110110010101000001100110000011000111101100001101111222121222221211121211222122211122121111222122121211211211111122222121111111111111111", "positions_angstrom": [[8.967, 6.445, 8.535], [1.731, 10.392, 16.55], [10.488, 4.112, 14.323], [5.03, 6.912, 10.03], [9.405, 0.626, 8.422], [8.482, 2.331, 12.726], [9.601, 4.708, 10.744], [9.169, 3.607, 6.666], [5.308, 5.463, 5.708], [6.407, 3.841, 13.148], [1.213, 5.829, 11.89], [7.386, 7.723, 12.128], [6.53, 9.008, 11.708], [7.286, 8.563, 8.299], [1.901, 3.538, 7.948], [3.62, 1.662, 13.474], [8.704, 0.288, 11.04], [2.023, 4.358, 9.291], [9.782, 10.394, 9.847], [2.962, 9.37, 10.014], [4.008, 9.13, 7.788], [3.543, 4.81, 9.491], [6.119, 5.39, 8.14], [0.86, 5.498, 9.209], [4.705, 10.34, 11.621], [3.584, 2.98, 14.457], [3.455, 10.267, 8.784], [9.607, 0.221, 13.672], [5.691, 9.999, 12.892], [6.698, 5.622, 6.588], [3.082, 10.198, 5.626], [0.705, 0.057, 10.521], [2.336, 0.606, 7.96], [8.494, 0.744, 12.563], [7.866, 4.524, 6.241], [3.692, 2.084, 11.88], [9.377, 0.523, 6.795], [7.292, 7.122, 6.233], [1.704, 3.716, 6.346], [3.676, 7.601, 5.493], [1.979, 0.696, 6.365], [2.188, 0.893, 13.788], [5.544, 4.619, 10.891], [3.804, 6.419, 7.672], [4.608, 0.813, 9.306], [2.25, 6.911, 12.401], [6.16, 2.056, 11.082], [8.884, 2.026, 6.342], [8.414, 7.812, 9.21], [9.402, 3.874, 8.252], [4.685, 5.792, 8.864], [0.396, 0.261, 6.217], [1.532, 3.523, 10.582], [5.62, 4.34, 16.848], [2.661, 4.949, 5.783], [9.754, 5.168, 9.156], [0.123, 4.007, 5.984], [0.855, 5.279, 14.934], [7.745, 3.322, 13.781], [3.779, 6.427, 12.205], [8.016, 7.278, 10.702], [7.172, 8.71, 6.665], [0.524, 4.392, 11.507], [0.458, 3.564, 12.881], [8.358, 9.813, 6.296], [4.127, 9.036, 6.172], [3.829, 6.07, 6.09], [2.122, 2.226, 5.789], [5.197, 6.046, 11.436], [4.786, 1.294, 10.89], [5.762, 9.239, 5.999], [9.637, 8.817, 9.445], [8.322, 7.974, 13.434], [7.538, 3.7, 16.874], [9.544, 10.488, 16.389], [3.864, 9.811, 20.906], [0.362, 5.929, 22.386], [2.111, 1.974, 22.01], [2.455, 0.777, 18.194], [7.359, 4.567, 20.916], [5.488, 5.732, 18.398], [2.112, 7.226, 22.014], [9.102, 5.977, 20.435], [7.364, 8.374, 22.441], [9.1, 0.726, 20.423], [0.362, 8.372, 22.437], [3.975, 9.974, 18.731], [0.362, 4.563, 20.912], [7.411, 10.024, 18.693], [1.943, 4.389, 17.04], [8.678, 2.441, 17.828], [5.615, 8.696, 20.626], [7.466, 2.65, 15.246], [2.111, 5.976, 20.431], [3.681, 5.905, 15.683], [0.46, 8.681, 16.976], [7.359, 3.122, 22.439], [7.361, 9.812, 20.907], [9.108, 3.45, 20.623], [8.869, 6.48, 18.196], [9.111, 8.696, 20.622], [0.361, 9.812, 20.908], [7.356, 0.68, 22.381], [0.164, 2.751, 15.346], [8.478, 9.248, 14.966], [0.266, 9.831, 18.731], [9.107, 1.976, 22.009], [5.61, 3.45, 20.625], [0.157, 3.487, 17.367], [5.613, 5.978, 20.433], [4.879, 0.715, 13.89], [1.657, 8.444, 12.105], [0.659, 0.68, 14.937], [6.738, 9.479, 16.036], [3.863, 0.677, 22.38], [2.113, 3.447, 20.62], [0.362, 3.12, 22.432], [9.144, 0.558, 18.311], [5.609, 0.727, 20.421], [3.862, 8.371, 22.437], [8.899, 4.448, 14.16], [2.112, 8.697, 20.622], [6.857, 7.304, 18.109], [5.613, 7.226, 22.019], [4.119, 7.196, 18.146], [3.731, 3.814, 16.197], [5.61, 1.972, 22.01], [0.258, 7.201, 18.431], [3.76, 4.765, 18.821], [0.354, 0.679, 22.379], [5.68, 9.004, 17.897], [0.624, 1.826, 18.232], [2.038, 5.978, 18.338], [9.091, 4.962, 16.853], [7.378, 4.852, 18.759], [0.342, 4.777, 18.866], [7.358, 5.93, 22.397], [9.11, 7.227, 22.018], [3.858, 3.119, 22.439], [3.862, 4.563, 20.913], [2.109, 0.724, 20.427], [4.445, 8.671, 16.287], [3.862, 5.929, 22.388], [1.985, 7.298, 16.648], [6.083, 3.454, 11.696], [7.238, 10.567, 13.407], [5.275, 8.742, 13.85], [0.412, 9.011, 14.815], [9.104, 7.891, 16.578], [4.715, 6.928, 14.002], [1.73, 9.512, 10.867], [2.07, 6.238, 15.247], [6.282, 6.57, 12.515], [5.389, 9.214, 15.259], [1.287, 8.47, 13.704], [3.637, 7.371, 16.572], [4.98, 8.843, 10.428], [3.465, 2.153, 17.323], [2.174, 7.229, 14.009]]}, "run_times": ["melt and quench of 2 cells with the learned potential PET-MAD, 64 runs (159 atoms): 2,230 to 5,603 s each on 4 vCPUs (AMD EPYC, Intel Xeon).", "r²SCAN relaxation, 128 runs (159 atoms): 107 to 1,411 s each on 16 vCPUs (AMD EPYC, Intel Xeon).", "HSE06 single point, 4 runs (159 atoms): 487 to 757 s each on 16 vCPUs (AMD EPYC, Intel Xeon)."]}